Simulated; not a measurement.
{"formula": "Ba3Co4Ge4", "space_group": "I-43m", "property": "plasma frequency and Fermi velocity", "method": {"name": "r²SCAN", "program": "The DFT code and BoltzTraP2 26.3.1", "known_error": "In our tests on 28 metals, its plasma frequencies missed the measured ones by 13% in the median and were mostly too high, most of all in the magnets Fe and FeSn, at 1.7 and 2.6 times the measured."}, "notes": ["BoltzTraP2 interpolated the bands from 288 irreducible k-points. The sums over the Fermi surface are at 300 K, without spin–orbit coupling, averaged over magnetic domains. The plasma frequency is Drude's, unscreened. All electrons are taken to have one mean free path λ, which isn't calculated. Correlations that make electrons heavier are left out.", "These are the figures of the magnetic order that is given, and can change much with that order.", "The remaining notes are on the crystal's structure and ground state.", "r²SCAN puts the magnetic metals Cr, Fe and Co too low in energy beside many of their compounds, so one that has been made can seem unstable, most of all where that element is among its competing phases.", "r²SCAN can give a metal moments that are too large, or that the real one lacks, and can choose the wrong order."], "caution": "The crystal's structure or ground state is in some doubt; see the notes after the results.", "values": {"plasma_frequency_eV": 1.27, "rms_fermi_velocity_1e5_m_per_s": 1.69, "resistivity_times_mean_free_path_1e-16_ohm_m2": 57.2, "spin_polarisation_of_current_percent": -44}, "structure": {"cell": {"a": 7.764}, "sites": [["Ba", "6b", 0, 0.5, 0.5], ["Co", "8c", 0.1178, 0.1178, 0.1178], ["Ge", "8c", 0.3143, 0.3143, 0.3143]], "relaxed_in": "r²SCAN", "starting_structure": "a calculated one from the Alexandria database"}, "ground_state": {"method": "r²SCAN", "program": "dft", "energy_above_hull_meV_per_atom": 222, "magnetic_order": "ferrimagnetic", "kind_of_order_is_decided_in_this_method": false}, "notes_on_the_results": {"notes": ["The mean plasma frequency is 0.67 eV for the majority spin and 1.08 eV for the minority spin, which add in squares. In these sums the two spins have 0.08 and 0.38 states per eV and atom, with root-mean-square velocities of 2.12 and 1.58 × 10⁵ m/s. With one relaxation time, the current's spin polarisation is 44%, in favour of the minority spin.", "The remaining notes are on the crystal's structure and ground state.", "The magnetic order is undecided, since the lowest states are too close to rank with confidence.", "In its magnetic order, a distortion shifts atoms by up to 0.10 Å, which is averaged out in the structure that is given."]}, "run_times": {"this_property": ["r²SCAN single point with band energies, 5 runs (11 atoms, 8×8×8 k-mesh, spin-polarised): from 54 s (bands at 116 k-points) to 2.2 min (bands at 320 k-points) on 16 vCPUs (Intel Xeon), summing to 7.4 min.", "BoltzTraP2, band interpolation and Boltzmann transport, 3 runs (11 atoms): from 4 s (12 bands, 116 irreducible k-points) to 5 s (12 bands, 288 irreducible k-points) on 4 vCPUs (AMD EPYC), summing to 14 s.", "Together these used 2.0 vCPU-hours."]}}